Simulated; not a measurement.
{"formula": "KCdICl2", "space_group": "Cmcm", "property": "effective masses", "method": {"name": "r²SCAN+rVV10 without spin–orbit coupling or phonons, as the bare bands' conductivity masses, averaged over each edge's carriers at 300 K", "program": "The DFT code and BoltzTraP2 26.3.1", "known_error": "In our tests against HSE06 with spin–orbit coupling, r²SCAN's mean masses were 8% off for the electrons of 12 semiconductors and 13% off for the holes of nine, which were mostly too light."}, "notes": ["A carrier's mass is the harmonic mean over directions.", "The distance to the next band is the least at one k-point, among the states within 0.1 eV of the edge.", "Spin–orbit coupling on its heavy atoms can change the masses markedly.", "Coordinates of k are in the reciprocal axes of the conventional cell.", "The remaining notes are on the crystal's structure and ground state.", "The gap of a halide in r²SCAN+rVV10 is typically 25 to 35% too narrow, by our tests.", "With spin–orbit coupling a gap in r²SCAN+rVV10 is usually too narrow, so it needn't be nearer the real one than the gap without."], "caution": "Some of these results are doubtful; see the notes after them.", "structure": {"cell": {"a": 4.448, "b": 15.521, "c": 8.849}, "sites": [["K", "4c", 0, 0.2762, 0.25], ["Cd", "4a", 0, 0, 0], ["I", "4c", 0, 0.5243, 0.25], ["Cl", "8f", 0, 0.1561, 0.5332]], "relaxed_in": "r²SCAN+rVV10", "starting_structure": "a calculated one from the Alexandria database"}, "values": {"electron_mass_mₑ": 0.42, "electron_masses_by_direction_mₑ": {"along a": 0.34, "along c": 0.38, "along b": 0.64}, "electron_density_of_states_mass_mₑ": 0.42, "effective_density_of_conduction_states_at_300_K_per_cm3": 6.8e+18, "conduction_bottom_at": "Γ", "distance_to_the_next_conduction_band_eV": 1.79, "hole_mass_mₑ": 3.0, "hole_masses_by_direction_mₑ": {"along a": 2.2, "along c": 2.4, "along b": 8.0}, "hole_density_of_states_mass_mₑ": 6.7, "effective_density_of_valence_states_at_300_K_per_cm3": 4.3e+20, "valence_top_at": "zone-boundary point k = (0.5, 0.5, 0)", "distance_to_the_next_valence_band_eV": 0.0}, "ground_state": {"method": "r²SCAN+rVV10", "program": "dft", "energy_above_hull_meV_per_atom": 54, "magnetic_order": "none"}, "notes_on_the_results": {"notes": ["HSE06 puts the valence top at Γ, so the holes' masses may differ from these."]}, "run_times": {"this_property": ["r²SCAN+rVV10 single point with band energies (10 atoms, 45 k-points, bands at 40 k-points): 27 s on 4 vCPUs (Intel Xeon).", "r²SCAN+rVV10 single point with band energies, 5 runs (10 atoms, 45 k-points): from 8 s (bands at 223 k-points) to 22 s (bands at 320 k-points) on 16 vCPUs, summing to 74 s.", "BoltzTraP2, band interpolation and Boltzmann transport (10 atoms, 7 bands, 563 irreducible k-points): 13 s on 4 vCPUs (Intel Xeon).", "Together these used 22 vCPU-minutes."]}}